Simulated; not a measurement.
{"series": "A free film of a compound in the phase monoclinic (P2₁/c) with (111) faces, 6 layers of cations thick, at its crystal's own lattice, bare, doped with 1 × (1 La for the host's cation and 1 interstitial H) in the cell", "what_changes": "the compound", "about": "These values are gathered from the members' own records, and the series may have further members that aren't given here. A pair of members is compared in the methods that have both. The methods disagree on it if two put it in opposite orders, each by more than any stated margin, and it's otherwise too close to tell if one is within that margin. Signs are counted likewise. A percentage is null where the mean size is within the margin. Agreement between methods doesn't show that they're right.", "quantities": [{"quantity": "the segregation energy from the middle to the top layer, in eV for each atom of the first-named dopant", "methods_and_checks": ["Single points, in VASP unless another code is named, on r²SCAN+rVV10 structures that the learned potential PET-MAD searched, at 0 K with static nuclei. One-shot HSE06 is HSE06's energy and levels on r²SCAN+rVV10's orbitals, without self-consistency. Each member is in the lowest form that was found to keep its phase and its dopants' depth, and their sites in those needn't be alike. r²SCAN+rVV10's segregation energies, against 4 estimated from annealed surfaces (Y in ZrO2 and Al2O3, Ca in MgO and Mg in Al2O3): 143% off on average (our mark is 50%), and 3 are too large in size; 4 of 4 have the right sign. This missed our marks. Their trends across dopants, and the solution energies, are unchecked. A search with twice the effort, from another seed, found a lower form, by over 0.05 eV a cell, in 3 of 35 of the dopants' depths that keep their phase. The largest gain was 1.05 eV a cell, or 70% of their mean solution energy."], "members": [{"member": "HfO2", "r²SCAN+rVV10": -2.933, "r²SCAN": -2.929, "PBEsol": -2.622, "LDA": -2.677, "one-shot HSE06": -2.94}, {"member": "ZrO2", "r²SCAN+rVV10": -2.518, "r²SCAN": -2.54, "PBEsol": -2.343, "LDA": -2.407, "one-shot HSE06": -2.671}, {"member": "Hf0.5Zr0.5O2", "r²SCAN+rVV10": -2.783, "r²SCAN": -2.789, "PBEsol": -2.496, "LDA": -2.53, "one-shot HSE06": -2.834}], "agreement": {"margin": 0.03, "all methods": {"on_each_member's_sign": {"agree": 3, "disagree": 0}, "on_each_pair's_order": {"agree": 3, "disagree": 0}}, "r²SCAN against r²SCAN+rVV10": {"on_each_member's_sign": {"agree": 3, "disagree": 0}, "on_each_pair's_order": {"agree": 3, "disagree": 0}, "mean_difference": -0.008, "mean_absolute_difference_as_percent_of_the_mean_size": 0.4, "mean_absolute_difference_in_changes_between_members_as_percent_of_their_mean_size": 6.3}, "PBEsol against r²SCAN+rVV10": {"on_each_member's_sign": {"agree": 3, "disagree": 0}, "on_each_pair's_order": {"agree": 3, "disagree": 0}, "mean_difference": 0.258, "mean_absolute_difference_as_percent_of_the_mean_size": 9.4, "mean_absolute_difference_in_changes_between_members_as_percent_of_their_mean_size": 32.8}, "LDA against r²SCAN+rVV10": {"on_each_member's_sign": {"agree": 3, "disagree": 0}, "on_each_pair's_order": {"agree": 3, "disagree": 0}, "mean_difference": 0.207, "mean_absolute_difference_as_percent_of_the_mean_size": 7.5, "mean_absolute_difference_in_changes_between_members_as_percent_of_their_mean_size": 34.9}, "one-shot HSE06 against r²SCAN+rVV10": {"on_each_member's_sign": {"agree": 3, "disagree": 0}, "on_each_pair's_order": {"agree": 3, "disagree": 0}, "mean_difference": -0.0703, "mean_absolute_difference_as_percent_of_the_mean_size": 2.6, "mean_absolute_difference_in_changes_between_members_as_percent_of_their_mean_size": 35.2}}}, {"quantity": "the segregation energy from the middle to the second layer, in eV for each atom of the first-named dopant", "methods_and_checks": ["Single points, in VASP unless another code is named, on r²SCAN+rVV10 structures that the learned potential PET-MAD searched, at 0 K with static nuclei. One-shot HSE06 is HSE06's energy and levels on r²SCAN+rVV10's orbitals, without self-consistency. Each member is in the lowest form that was found to keep its phase and its dopants' depth, and their sites in those needn't be alike. r²SCAN+rVV10's segregation energies, against 4 estimated from annealed surfaces (Y in ZrO2 and Al2O3, Ca in MgO and Mg in Al2O3): 143% off on average (our mark is 50%), and 3 are too large in size; 4 of 4 have the right sign. This missed our marks. Their trends across dopants, and the solution energies, are unchecked. A search with twice the effort, from another seed, found a lower form, by over 0.05 eV a cell, in 3 of 35 of the dopants' depths that keep their phase. The largest gain was 1.05 eV a cell, or 70% of their mean solution energy."], "members": [{"member": "HfO2", "r²SCAN+rVV10": -1.037, "r²SCAN": -1.091, "PBEsol": -0.913, "LDA": -0.905, "one-shot HSE06": -1.135}, {"member": "ZrO2", "r²SCAN+rVV10": -0.789, "r²SCAN": -0.842, "PBEsol": -0.75, "LDA": -0.748, "one-shot HSE06": -0.909}, {"member": "Hf0.5Zr0.5O2", "r²SCAN+rVV10": -0.976, "r²SCAN": -1.035, "PBEsol": -0.891, "LDA": -0.884, "one-shot HSE06": -1.074}], "agreement": {"margin": 0.03, "all methods": {"on_each_member's_sign": {"agree": 3, "disagree": 0}, "on_each_pair's_order": {"agree": 2, "disagree": 0, "too_close_to_tell": 1}}, "r²SCAN against r²SCAN+rVV10": {"on_each_member's_sign": {"agree": 3, "disagree": 0}, "on_each_pair's_order": {"agree": 3, "disagree": 0}, "mean_difference": -0.0553, "mean_absolute_difference_as_percent_of_the_mean_size": 5.9, "mean_absolute_difference_in_changes_between_members_as_percent_of_their_mean_size": 2.4}, "PBEsol against r²SCAN+rVV10": {"on_each_member's_sign": {"agree": 3, "disagree": 0}, "on_each_pair's_order": {"agree": 2, "disagree": 0, "too_close_to_tell": 1}, "mean_difference": 0.0827, "mean_absolute_difference_as_percent_of_the_mean_size": 8.9, "mean_absolute_difference_in_changes_between_members_as_percent_of_their_mean_size": 34.3}, "LDA against r²SCAN+rVV10": {"on_each_member's_sign": {"agree": 3, "disagree": 0}, "on_each_pair's_order": {"agree": 2, "disagree": 0, "too_close_to_tell": 1}, "mean_difference": 0.0883, "mean_absolute_difference_as_percent_of_the_mean_size": 9.5, "mean_absolute_difference_in_changes_between_members_as_percent_of_their_mean_size": 36.7}, "one-shot HSE06 against r²SCAN+rVV10": {"on_each_member's_sign": {"agree": 3, "disagree": 0}, "on_each_pair's_order": {"agree": 3, "disagree": 0}, "mean_difference": -0.105, "mean_absolute_difference_as_percent_of_the_mean_size": 11.3, "mean_absolute_difference_in_changes_between_members_as_percent_of_their_mean_size": 8.9}}}, {"quantity": "the segregation energy from the second to the top layer, in eV for each atom of the first-named dopant", "methods_and_checks": ["Single points, in VASP unless another code is named, on r²SCAN+rVV10 structures that the learned potential PET-MAD searched, at 0 K with static nuclei. One-shot HSE06 is HSE06's energy and levels on r²SCAN+rVV10's orbitals, without self-consistency. Each member is in the lowest form that was found to keep its phase and its dopants' depth, and their sites in those needn't be alike. r²SCAN+rVV10's segregation energies, against 4 estimated from annealed surfaces (Y in ZrO2 and Al2O3, Ca in MgO and Mg in Al2O3): 143% off on average (our mark is 50%), and 3 are too large in size; 4 of 4 have the right sign. This missed our marks. Their trends across dopants, and the solution energies, are unchecked. A search with twice the effort, from another seed, found a lower form, by over 0.05 eV a cell, in 3 of 35 of the dopants' depths that keep their phase. The largest gain was 1.05 eV a cell, or 70% of their mean solution energy."], "members": [{"member": "HfO2", "r²SCAN+rVV10": -1.895, "r²SCAN": -1.838, "PBEsol": -1.709, "LDA": -1.772, "one-shot HSE06": -1.805}, {"member": "ZrO2", "r²SCAN+rVV10": -1.729, "r²SCAN": -1.698, "PBEsol": -1.593, "LDA": -1.658, "one-shot HSE06": -1.762}, {"member": "Hf0.5Zr0.5O2", "r²SCAN+rVV10": -1.807, "r²SCAN": -1.754, "PBEsol": -1.605, "LDA": -1.646, "one-shot HSE06": -1.76}], "agreement": {"margin": 0.03, "all methods": {"on_each_member's_sign": {"agree": 3, "disagree": 0}, "on_each_pair's_order": {"agree": 2, "disagree": 0, "too_close_to_tell": 1}}, "r²SCAN against r²SCAN+rVV10": {"on_each_member's_sign": {"agree": 3, "disagree": 0}, "on_each_pair's_order": {"agree": 3, "disagree": 0}, "mean_difference": 0.047, "mean_absolute_difference_as_percent_of_the_mean_size": 2.6, "mean_absolute_difference_in_changes_between_members_as_percent_of_their_mean_size": 15.7}, "PBEsol against r²SCAN+rVV10": {"on_each_member's_sign": {"agree": 3, "disagree": 0}, "on_each_pair's_order": {"agree": 2, "disagree": 0, "too_close_to_tell": 1}, "mean_difference": 0.175, "mean_absolute_difference_as_percent_of_the_mean_size": 9.6, "mean_absolute_difference_in_changes_between_members_as_percent_of_their_mean_size": 39.8}, "LDA against r²SCAN+rVV10": {"on_each_member's_sign": {"agree": 3, "disagree": 0}, "on_each_pair's_order": {"agree": 2, "disagree": 0, "too_close_to_tell": 1}, "mean_difference": 0.118, "mean_absolute_difference_as_percent_of_the_mean_size": 6.5, "mean_absolute_difference_in_changes_between_members_as_percent_of_their_mean_size": 54.2}, "one-shot HSE06 against r²SCAN+rVV10": {"on_each_member's_sign": {"agree": 3, "disagree": 0}, "on_each_pair's_order": {"agree": 2, "disagree": 0, "too_close_to_tell": 1}, "mean_difference": 0.0347, "mean_absolute_difference_as_percent_of_the_mean_size": 3.1, "mean_absolute_difference_in_changes_between_members_as_percent_of_their_mean_size": 74.1}}}, {"quantity": "the solution energy in the middle, against the dopants' and the host's own compounds and free H2O at 0 K, in eV for each atom of the first-named dopant", "methods_and_checks": ["Single points, in VASP unless another code is named, on r²SCAN+rVV10 structures that the learned potential PET-MAD searched, at 0 K with static nuclei. One-shot HSE06 is HSE06's energy and levels on r²SCAN+rVV10's orbitals, without self-consistency. Each member is in the lowest form that was found to keep its phase and its dopants' depth, and their sites in those needn't be alike. r²SCAN+rVV10's segregation energies, against 4 estimated from annealed surfaces (Y in ZrO2 and Al2O3, Ca in MgO and Mg in Al2O3): 143% off on average (our mark is 50%), and 3 are too large in size; 4 of 4 have the right sign. This missed our marks. Their trends across dopants, and the solution energies, are unchecked. A search with twice the effort, from another seed, found a lower form, by over 0.05 eV a cell, in 3 of 35 of the dopants' depths that keep their phase. The largest gain was 1.05 eV a cell, or 70% of their mean solution energy."], "members": [{"member": "HfO2", "r²SCAN+rVV10": 0.927, "r²SCAN": 1.022, "PBEsol": 0.853, "LDA": 0.619, "one-shot HSE06": 1.079}, {"member": "ZrO2", "r²SCAN+rVV10": 0.665, "r²SCAN": 0.765, "PBEsol": 0.639, "LDA": 0.409, "one-shot HSE06": 0.867}, {"member": "Hf0.5Zr0.5O2", "r²SCAN+rVV10": 0.799, "r²SCAN": 0.906, "PBEsol": 0.741, "LDA": 0.488, "one-shot HSE06": 0.986}], "agreement": {"margin": 0.03, "all methods": {"on_each_member's_sign": {"agree": 3, "disagree": 0}, "on_each_pair's_order": {"agree": 3, "disagree": 0}}, "r²SCAN against r²SCAN+rVV10": {"on_each_member's_sign": {"agree": 3, "disagree": 0}, "on_each_pair's_order": {"agree": 3, "disagree": 0}, "mean_difference": 0.101, "mean_absolute_difference_as_percent_of_the_mean_size": 12.6, "mean_absolute_difference_in_changes_between_members_as_percent_of_their_mean_size": 4.6}, "PBEsol against r²SCAN+rVV10": {"on_each_member's_sign": {"agree": 3, "disagree": 0}, "on_each_pair's_order": {"agree": 3, "disagree": 0}, "mean_difference": -0.0527, "mean_absolute_difference_as_percent_of_the_mean_size": 6.6, "mean_absolute_difference_in_changes_between_members_as_percent_of_their_mean_size": 18.3}, "LDA against r²SCAN+rVV10": {"on_each_member's_sign": {"agree": 3, "disagree": 0}, "on_each_pair's_order": {"agree": 3, "disagree": 0}, "mean_difference": -0.292, "mean_absolute_difference_as_percent_of_the_mean_size": 36.6, "mean_absolute_difference_in_changes_between_members_as_percent_of_their_mean_size": 21.0}, "one-shot HSE06 against r²SCAN+rVV10": {"on_each_member's_sign": {"agree": 3, "disagree": 0}, "on_each_pair's_order": {"agree": 3, "disagree": 0}, "mean_difference": 0.18, "mean_absolute_difference_as_percent_of_the_mean_size": 22.6, "mean_absolute_difference_in_changes_between_members_as_percent_of_their_mean_size": 19.1}}}, {"quantity": "the solution energy in the top layer, against the dopants' and the host's own compounds and free H2O at 0 K, in eV for each atom of the first-named dopant", "methods_and_checks": ["Single points, in VASP unless another code is named, on r²SCAN+rVV10 structures that the learned potential PET-MAD searched, at 0 K with static nuclei. One-shot HSE06 is HSE06's energy and levels on r²SCAN+rVV10's orbitals, without self-consistency. Each member is in the lowest form that was found to keep its phase and its dopants' depth, and their sites in those needn't be alike. r²SCAN+rVV10's segregation energies, against 4 estimated from annealed surfaces (Y in ZrO2 and Al2O3, Ca in MgO and Mg in Al2O3): 143% off on average (our mark is 50%), and 3 are too large in size; 4 of 4 have the right sign. This missed our marks. Their trends across dopants, and the solution energies, are unchecked. A search with twice the effort, from another seed, found a lower form, by over 0.05 eV a cell, in 3 of 35 of the dopants' depths that keep their phase. The largest gain was 1.05 eV a cell, or 70% of their mean solution energy."], "members": [{"member": "HfO2", "r²SCAN+rVV10": -2.005, "r²SCAN": -1.907, "PBEsol": -1.769, "LDA": -2.058, "one-shot HSE06": -1.861}, {"member": "ZrO2", "r²SCAN+rVV10": -1.853, "r²SCAN": -1.775, "PBEsol": -1.704, "LDA": -1.997, "one-shot HSE06": -1.804}, {"member": "Hf0.5Zr0.5O2", "r²SCAN+rVV10": -1.984, "r²SCAN": -1.883, "PBEsol": -1.755, "LDA": -2.042, "one-shot HSE06": -1.848}], "agreement": {"margin": 0.03, "all methods": {"on_each_member's_sign": {"agree": 3, "disagree": 0}, "on_each_pair's_order": {"agree": 2, "disagree": 0, "too_close_to_tell": 1}}, "r²SCAN against r²SCAN+rVV10": {"on_each_member's_sign": {"agree": 3, "disagree": 0}, "on_each_pair's_order": {"agree": 2, "disagree": 0, "too_close_to_tell": 1}, "mean_difference": 0.0923, "mean_absolute_difference_as_percent_of_the_mean_size": 4.7, "mean_absolute_difference_in_changes_between_members_as_percent_of_their_mean_size": 15.1}, "PBEsol against r²SCAN+rVV10": {"on_each_member's_sign": {"agree": 3, "disagree": 0}, "on_each_pair's_order": {"agree": 2, "disagree": 0, "too_close_to_tell": 1}, "mean_difference": 0.205, "mean_absolute_difference_as_percent_of_the_mean_size": 10.5, "mean_absolute_difference_in_changes_between_members_as_percent_of_their_mean_size": 57.2}, "LDA against r²SCAN+rVV10": {"on_each_member's_sign": {"agree": 3, "disagree": 0}, "on_each_pair's_order": {"agree": 2, "disagree": 0, "too_close_to_tell": 1}, "mean_difference": -0.085, "mean_absolute_difference_as_percent_of_the_mean_size": 4.4, "mean_absolute_difference_in_changes_between_members_as_percent_of_their_mean_size": 59.9}, "one-shot HSE06 against r²SCAN+rVV10": {"on_each_member's_sign": {"agree": 3, "disagree": 0}, "on_each_pair's_order": {"agree": 2, "disagree": 0, "too_close_to_tell": 1}, "mean_difference": 0.11, "mean_absolute_difference_as_percent_of_the_mean_size": 5.6, "mean_absolute_difference_in_changes_between_members_as_percent_of_their_mean_size": 62.5}}}, {"quantity": "the change in the top's vacuum level over the bottom's, with the dopants in the top layer, in eV", "methods_and_checks": ["Single points, in VASP unless another code is named, on r²SCAN+rVV10 structures that the learned potential PET-MAD searched, at 0 K with static nuclei. One-shot HSE06 is HSE06's energy and levels on r²SCAN+rVV10's orbitals, without self-consistency. Each member is in the lowest form that was found to keep its phase and its dopants' depth, and their sites in those needn't be alike. It hasn't been checked against measurements. A search with twice the effort, from another seed, found a lower form, by over 0.05 eV a cell, in 3 of 35 of the dopants' depths that keep their phase. The largest gain was 1.05 eV a cell, or 70% of their mean solution energy. A doped film often has several nearly tied forms, and which is lowest can change the vacuum's step by 1 eV, or as much as its whole size."], "members": [{"member": "HfO2", "r²SCAN+rVV10": -0.99, "r²SCAN": -0.99, "PBEsol": -0.96, "LDA": -0.99}, {"member": "ZrO2", "r²SCAN+rVV10": -0.97, "r²SCAN": -0.97, "PBEsol": -0.95, "LDA": -0.98}, {"member": "Hf0.5Zr0.5O2", "r²SCAN+rVV10": -0.98, "r²SCAN": -0.98, "PBEsol": -0.96, "LDA": -0.98}], "agreement": {"margin": 0.05, "all methods": {"on_each_member's_sign": {"agree": 3, "disagree": 0}, "on_each_pair's_order": {"agree": 0, "disagree": 0, "too_close_to_tell": 3}}, "r²SCAN against r²SCAN+rVV10": {"on_each_member's_sign": {"agree": 3, "disagree": 0}, "on_each_pair's_order": {"agree": 0, "disagree": 0, "too_close_to_tell": 3}, "mean_difference": 0.0, "mean_absolute_difference_as_percent_of_the_mean_size": 0.0, "mean_absolute_difference_in_changes_between_members_as_percent_of_their_mean_size": null}, "PBEsol against r²SCAN+rVV10": {"on_each_member's_sign": {"agree": 3, "disagree": 0}, "on_each_pair's_order": {"agree": 0, "disagree": 0, "too_close_to_tell": 3}, "mean_difference": 0.0233, "mean_absolute_difference_as_percent_of_the_mean_size": 2.4, "mean_absolute_difference_in_changes_between_members_as_percent_of_their_mean_size": null}, "LDA against r²SCAN+rVV10": {"on_each_member's_sign": {"agree": 3, "disagree": 0}, "on_each_pair's_order": {"agree": 0, "disagree": 0, "too_close_to_tell": 3}, "mean_difference": -0.00333, "mean_absolute_difference_as_percent_of_the_mean_size": 0.3, "mean_absolute_difference_in_changes_between_members_as_percent_of_their_mean_size": null}}}]}